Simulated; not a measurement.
{"formula": "Ca5GeBi2", "space_group": "Pnma", "property": "orbital make-up of the electronic states", "method": {"name": "r²SCAN+rVV10, with Löwdin's projections of the states", "program": "our DFT code", "known_error": "In our tests on 61 crystals, our DFT code and VASP agreed within 0.05 eV on a centre and 1 point on a share nine times in ten, but another choice of orbitals often changes a share by 10 to 60% of itself, and typically moves a centre by 0.1 eV, or by 0.3 for an early metal's d and 0.7 for a metal's p."}, "notes": ["Our DFT code projects the states on free atoms' orbitals, made orthogonal by Löwdin's method, and our own script averages over energy, so counts and shares are approximate.", "A shell's centre is the mean energy of the middle 80% of its filled states, over all its element's atoms, and its marks are the means around their 10% and 90% points. Its count includes its share of the bonds, so a formally empty shell has one too.", "Energies are from the valence-band top, and states are counted down to −17 eV. A shell may have gaps between its marks, so its centre is a mean and needn't be a level. Weight in a distant band can pull a mark far out, and the centre too.", "The shares of the highest filled and the lowest empty state are means over any states that are degenerate with them. Those within 0.3 eV can differ, since a flatter band nearby can outweigh that state.", "The rest of the states lies in shells that aren't named, such as most elements' outer s, or in no orbital, as between the atoms. Most metals' empty p shells aren't projected on, so their neighbours' counts and shares take in part of that weight.", "The empty d shell of Ca is projected on for the shares, and not for the counts.", "The d shell of Ca is wide enough to take in part of the neighbours' states, so its weight in the filled states can be too high.", "These states are calculated without spin–orbit coupling, which would split Bi 6p.", "The remaining notes are on the crystal's structure and ground state.", "Without spin–orbit coupling, the gap in r²SCAN+rVV10 of a compound of Pb, Bi or Po can be far wider than the real one, as it is in PbTe and Bi₂Te₃.", "With spin–orbit coupling a gap in r²SCAN+rVV10 is usually too narrow, so it needn't be nearer the real one than the gap without."], "caution": "The crystal's structure or ground state is in some doubt; see the notes after the results.", "structure": {"cell": {"a": 12.943, "b": 9.47, "c": 8.077}, "sites": [["Ca", "4c", 0.0005, 0.25, 0.0554], ["Ca", "4c", 0.1925, 0.25, 0.6516], ["Ca", "4c", 0.2854, 0.25, 0.176], ["Ca", "8d", 0.0802, 0.526, 0.3321], ["Ge", "4c", 0.0061, 0.25, 0.4462], ["Bi", "8d", 0.1691, 0.0054, 0.9507]], "relaxed_in": "r²SCAN+rVV10", "starting_structure": "a guess, made by putting other elements into another crystal's structure, and relaxing or resizing it with learned potentials"}, "values": {"filled_shells": {"Ge 4s": {"electrons_per_atom": 1.7, "centre_eV": -7.38, "lower_mark_eV": -7.5, "upper_mark_eV": -6.3}, "Ge 4p": {"electrons_per_atom": 4.5, "centre_eV": -0.91, "lower_mark_eV": -2.2, "upper_mark_eV": -0.4}, "Bi 6s": {"electrons_per_atom": 1.8, "centre_eV": -10.24, "lower_mark_eV": -10.5, "upper_mark_eV": -9.4}, "Bi 6p": {"electrons_per_atom": 4.9, "centre_eV": -1.69, "lower_mark_eV": -2.9, "upper_mark_eV": -0.6}}, "shares_within_0.3_eV_of_the_valence_band_top_percent": {"Ge 4p": 35, "Bi 6p": 31, "Ca 3d": 31, "the rest": 3}, "shares_within_0.3_eV_of_the_conduction_band_bottom_percent": {"Ca 3d": 54, "Bi 6p": 5, "Ge 4p": 4, "Ge 4s": 1, "Bi 6s": 1, "the rest": 36}, "shares_of_the_highest_filled_state_percent": {"Ca 3d": 34, "Bi 6p": 34, "Ge 4p": 30, "the rest": 3}, "shares_of_the_lowest_empty_state_percent": {"Ca 3d": 51, "Bi 6p": 6, "Ge 4s": 3, "Ge 4p": 2, "Bi 6s": 1, "the rest": 38}}, "ground_state": {"method": "r²SCAN+rVV10", "program": "our DFT code", "energy_above_hull_meV_per_atom": 0, "magnetic_order": "none"}, "notes_on_the_results": {"notes": ["The remaining notes are on the crystal's structure and ground state.", "The ground state's band edges weren't searched for again with spin–orbit coupling, so its gap with that may be too wide."]}, "run_times": {"this_property": ["Our DFT code, r²SCAN+rVV10 single point with density of states, 2 runs (32 atoms, 36 k-points, 210-point k-mesh for the density of states): 2.5 to 2.6 min each on 16 vCPUs (AMD EPYC).", "Of these, the runs added for the analysis of the shells (methods run: r²SCAN+rVV10) used 39 vCPU-minutes.", "Of these, the runs added for the analysis of the band edges (methods run: r²SCAN+rVV10) used 41 vCPU-minutes.", "A calculation may also rest on runs that weren't added for it."]}}